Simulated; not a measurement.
{"formula": "Ni31Si12", "space_group": "P321", "property": "relaxed structure and ground state", "method": {"name": "MS2", "program": "VASP 6.6.1", "in_general": "The crystal is relaxed with density functional theory in VASP, a plane-wave PAW code, using MS2, a meta-GGA functional, with spin. DFT starts from a learned potential's guess (PET-MAD or PET-OMat) where that lies near the starting structure, and from the starting structure too where the guess goes far. A few collinear magnetic orders are tried wherever a moment survives, and the relaxation keeps the starting symmetry unless such an order lowers it. All this is at 0 K, for perfectly ordered crystals, without zero-point energy, spin–orbit coupling, a Hubbard U or long-range dispersion forces. VASP gives the energies, forces and stresses, and our own optimiser moves the atoms and the cell, with the stress corrected for the finite cutoff. In our tests, runs on one structure settled in states up to 0.17 eV per atom apart, and volumes were up to 8% too small."}, "values": {"volume_Å3_per_atom": 10.59, "density_g_per_cm3": 7.87, "formation_energy_eV_per_atom": -0.379, "band_gap_eV": 0.0, "magnetic_order": "none"}, "structure": {"cell": {"a": 6.589, "c": 12.108}, "sites": [["Ni", "1a", 0, 0, 0], ["Ni", "2c", 0, 0, 0.4021], ["Ni", "2d", "1/3", "2/3", 0.0662], ["Ni", "2d", "1/3", "2/3", 0.5728], ["Ni", "6g", 0.0332, 0.3582, 0.1952], ["Ni", "6g", 0.037, 0.7022, 0.6974], ["Ni", "6g", 0.0587, 0.6925, 0.9034], ["Ni", "6g", 0.0761, 0.4091, 0.4044], ["Si", "2c", 0, 0, 0.2059], ["Si", "2d", "1/3", "2/3", 0.2744], ["Si", "2d", "1/3", "2/3", 0.7762], ["Si", "3e", 0.3505, 0, 0], ["Si", "3f", 0.6821, 0, 0.5]], "relaxed_in": "MS2", "starting_structure": "a measured one from the Crystallography Open Database", "before_relaxation": {"space_group": "P321", "cell": {"a": 6.671, "c": 12.288}, "sites": [["Ni", "1a", 0, 0, 0], ["Ni", "2c", 0, 0, 0.4049], ["Ni", "2d", "1/3", "2/3", 0.0667], ["Ni", "2d", "1/3", "2/3", 0.5717], ["Ni", "6g", 0.034, 0.358, 0.1935], ["Ni", "6g", 0.038, 0.702, 0.6983], ["Ni", "6g", 0.064, 0.691, 0.9046], ["Ni", "6g", 0.079, 0.413, 0.4036], ["Si", "2c", 0, 0, 0.213], ["Si", "2d", "1/3", "2/3", 0.274], ["Si", "2d", "1/3", "2/3", 0.775], ["Si", "3e", 0.349, 0, 0], ["Si", "3f", 0.682, 0, 0.5]]}}, "measured": ["Measured at an unlisted temperature: a = 6.671 Å and c = 12.288 Å (Frank and Schubert, Acta Crystallographica B 27, 916, 1971; COD 2106046). The relaxed volume is 3.9% smaller. In the measured cell, the relaxed fractional coordinates put every atom within 0.09 Å of its measured place."], "notes_on_the_results": {"notes": ["Relaxed Ni₃₁Si₁₂: space group P321, 43 atoms in the primitive cell, 10.59 Å³ per atom, 7.87 g/cm³", "Neighbours: Ni1 has 5 Si (3 at 2.31 and 2 at 2.49 Å) and 6 Ni at 2.53 Å. Ni2 has 7 Ni (1 at 2.37, 3 at 2.42 and 3 at 2.48 Å) and 4 Si (1 at 2.38 and 3 at 2.41 Å). Ni3 has 4 Si (3 at 2.29 and 1 at 2.52 Å) and 9 Ni (3 at 2.51, 3 at 2.54 and 3 at 2.74 Å). Ni4 has 4 Si (3 at 2.42 and 1 at 2.46 Å) and 9 Ni (3 at 2.50, 3 at 2.57 and 3 at 2.65 Å). Ni5 has 4 Si at 2.22 to 2.37 Å and 8 Ni at 2.44 to 2.66 Å [anticuboctahedron]. Ni6 has 4 Si (1 at 2.29, 2 at 2.40 and 1 at 2.46 Å) and 9 Ni at 2.42 to 2.75 Å. Ni7 has 5 Si at 2.30 to 2.82 Å and 8 Ni at 2.43 to 2.74 Å. Ni8 has 3 Si (1 at 2.28, 1 at 2.31 and 1 at 2.39 Å) and 8 Ni at 2.47 to 2.75 Å. Si1 has 11 Ni at 2.26 to 2.61 Å. Si2 and Si3 have 10 Ni at 2.22 to 2.52 Å. Si4 has 11 Ni (9 at 2.29 to 2.39 and 2 at 2.82 Å). Si5 has 10 Ni at 2.28 to 2.42 Å. The shortest Si–Si distance is 3.40 Å.", "Formation energy: −0.379 eV per atom, from ferromagnetic fcc Ni (space group Fm-3m) and Si (space group Fd-3m).", "Magnetism: no moments. No lower state came from starting with parallel spins. The first, coarse run had moments, which died in the relaxation.", "Band gap (MS2): none, so it is a metal. The density of states at the Fermi level, averaged over about 0.1 eV, is 0.60 per eV per atom."]}, "run_times": {"this_calculation": ["The learned potential PET-OMat, first guess at the structure, which DFT may not use (43 atoms): 7 s on 4 vCPUs (AMD EPYC).", "VASP, MS2 single point, 4 runs (43 atoms): from 25 min (75 k-points, light settings) to 69 min (75 k-points, spin-polarised, light settings) on 16 vCPUs, summing to 2.8 h.", "The learned potential PET-OMat, finite-difference Hessian to precondition DFT's relaxation, 3 runs (43 atoms): 12 to 17 s each on 4 vCPUs (AMD EPYC), summing to 44 s.", "VASP, MS2 relaxation, 3 runs (43 atoms): from 2.1 h (75 k-points, spin-polarised, 4 steps) to 2.6 h (75 k-points, spin-polarised, 5 steps) on 32 vCPUs (AMD EPYC), summing to 7.2 h.", "VASP, MS2 single point with band energies (43 atoms, 144 k-points, bands at 38 k-points): 70 min on 32 vCPUs (AMD EPYC).", "Together these used 313 vCPU-hours."]}}